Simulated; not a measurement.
{"what": "The passage of one Ru atom through monolayer GaS with one S vacancy in the upper face.", "series": ["Metals through monolayer GaS with one S vacancy in the upper face (the metal changes)", "Ru through openings in monolayer GaS (the opening changes)", "Ru through sheets with one chalcogen vacancy in the upper face (the sheet changes)"], "method": "Plane-wave PAW DFT in our DFT code, with a smooth cutoff about 450 eV, Gaussian smearing of 0.01 eV, a dipole correction and a search for lower electronic states at each minimum and top. Structures, and every value that names no other method, are from r²SCAN+rVV10 on Γ alone, at its own lattice constant. The values of HSE06+rVV10, rev-vdW-DF2, RPBE are single points at those structures, and not their own minima or saddles. HSE06's rVV10 has our DFT code's own fitted damping. RPBE has no dispersion. Each value under energies includes the change that r²SCAN+rVV10 gave on a Γ-centred 3×3 k-mesh. The periodic cell is neutral, with one guest, and the sheet free-standing, with no substrate, metal film or field. Energies are static, with no zero-point or thermal terms, and with collinear spin and no spin–orbit coupling.", "search": "The learned potential PET-MAD-S 1.6 proposed the structures: it dropped the atom on up to ten spots of each face (or of one, where they're alike) and put it at 16 random places in the sheet, all within 2.7 Å of the defect's middle, and relaxed 7 ways through, of which 1 had its minima relaxed in DFT. The minima and tops given here were then relaxed in r²SCAN+rVV10, with every atom free and the cell fixed, the tops by a climbing elastic band. The atom was also dropped into the widest channel in r²SCAN+rVV10 itself. The path is the lowest over all those hops, which may be joined through copies by symmetry. Hops that looked far lower than the highest weren't climbed. No path was tried on which the atom stays behind in place of one of the sheet's, so a lower route may exist.", "lab_check": "The barriers are unchecked, as we found no measured one for a metal's passage through a known opening. Against related measurements, mostly on supported sheets or bulk crystals, r²SCAN+rVV10 missed two of our marks. Taking a top under the free atom's energy plus 0.3 eV as passable, it gave 4 of 5 reported outcomes (3 of them inferred with DFT's help), but not the only one that was blocked, Au at bilayer silica. For K on graphene it gave a binding 46% (0.46 eV) stronger, and a height just over 7% lower, than those on graphite, against marks of 25% and 7%. It met our marks on 6 bond lengths in graphene's holes (1.2% off on average; 4 are EXAFS fits of N-doped carbon powders) and on adatoms' sites and magnetism (5 of 6 right, but not Co's site).", "known_errors": "The search can miss a lower path or minimum. A second one, with other random starts and twice the effort, moved 5 of 58 random cases' barriers by over 0.1 eV: one down by 0.4 eV (53%), and four up by 8 to 14%. Another learned potential led DFT to a barrier over 0.1 eV lower in 2 of 27 (by 4 to 5%), and to such a deeper minimum in 1 of 28 (by 7% of its binding). Cells about twice as large moved 10 barriers by 0.05 eV on average (1.5% of their mean, but 45% of the smallest), and their binding energies by up to 7%, though the cases that depend most on the k-mesh weren't among them. In 4 cases VASP, on the same structures, differed by up to 0.02 eV in the barrier (at most 8%) and up to 0.13 eV in the binding energy (29% of that one).", "definitions": "A minimum counts if the guest has pulled none of the sheet's atoms from its place and lies within 3.5 Å of the defect's axis, or else only where no other was found. A landing is the lowest such one that an atom dropped from that side relaxed into, which can lie within the sheet, or at which the proposed paths stopped at over 2.8 Å from the middle on that side, if the way from there has the same top. A barrier is the path's top over that landing, so it leaves out the energy to get away again afterwards. The binding energy is the free atom's and the empty sheet's, less that of the deepest minimum that counts, which needn't lie on the path. A height is over the sheet's middle plane, as that lies about the atom. The solid metal is hcp Ru. An atom is out of its place if it has lost over half of its bonds or, except at a landing, if the guest has taken its site. Such exchanges weren't searched for, and can lie much deeper.", "empty_sheet": {"cell": "Ga32S31", "unstrained_lattice_constant_A": 3.577, "faces_are_alike": false, "widest_straight_channel_radius_to_the_nuclei_A": 1.96, "cell_moment_muB": {"r²SCAN+rVV10": 0.0, "HSE06+rVV10": 0.0, "rev-vdW-DF2": 0.0, "RPBE": 0.0}, "highest_filled_and_lowest_empty_level_from_the_upper_vacuum_eV": {"r²SCAN+rVV10": [-6.12, -4.05], "HSE06+rVV10": [-6.36, -3.89]}, "about": "This is the lowest form that was found from starts near the plain cut. One whose atoms have hopped to other sites could be lower.", "largest_move_as_the_opening_relaxed_A": 0.27}, "free_atom_moment_muB": {"r²SCAN+rVV10": 4.0, "HSE06+rVV10": 4.0, "rev-vdW-DF2": 4.0, "RPBE": 4.0}, "outcome": "A trap lies on the path, out of which the atom has to climb about 5.3 eV in r²SCAN+rVV10, more than the barrier from above. On the way from below the atom meets a trap, out of which it has to climb about 2.3 eV in r²SCAN+rVV10, more than the barrier from that side. The highest hop stays outside the sheet, on one face, so the crossing itself is easier than the barrier. In r²SCAN+rVV10 the opening holds the atom 5.4 eV more tightly than the perfect sheet does, so getting away costs more than passing.", "energies": {"barrier_from_above_eV": {"r²SCAN+rVV10": 2.96, "HSE06+rVV10": 2.89, "rev-vdW-DF2": 2.5, "RPBE": 2.42}, "barrier_from_below_eV": {"r²SCAN+rVV10": 0.08, "HSE06+rVV10": 0.05, "rev-vdW-DF2": 0.17, "RPBE": 0.16}, "binding_energy_eV": {"r²SCAN+rVV10": 6.9, "HSE06+rVV10": 6.69, "rev-vdW-DF2": 7.09, "RPBE": 5.98}, "top_over_the_free_atom_eV": {"r²SCAN+rVV10": -1.59, "HSE06+rVV10": -1.34, "rev-vdW-DF2": -1.99, "RPBE": -1.19}, "top_over_the_deepest_minimum_eV": {"r²SCAN+rVV10": 5.31, "HSE06+rVV10": 5.35, "rev-vdW-DF2": 5.09, "RPBE": 4.8}, "deepest_minimum_over_the_solid_metal_eV": {"r²SCAN+rVV10": -0.23}, "top_over_the_solid_metal_eV": {"r²SCAN+rVV10": 5.08}, "deepest_minimum_over_an_adatom_on_the_perfect_sheet_eV": {"r²SCAN+rVV10": -5.41, "HSE06+rVV10": -5.41, "rev-vdW-DF2": -5.11, "RPBE": -4.81}, "top_over_an_adatom_on_the_perfect_sheet_eV": {"r²SCAN+rVV10": -0.09, "HSE06+rVV10": -0.06, "rev-vdW-DF2": -0.02, "RPBE": -0.01}}, "agreement": {"barrier_from_above": "The 4 functionals span 0.54 eV (18% of r²SCAN+rVV10's value), and agree on the sign.", "binding_energy": "The 4 functionals span 1.11 eV (16% of r²SCAN+rVV10's value), and agree on the sign.", "top_over_the_free_atom": "The 4 functionals span 0.80 eV (50% of r²SCAN+rVV10's value), and agree on the sign."}, "landing_from_above": {"height_A": 2.7, "nearest_neighbours_A": {"Ga": [2.42, 2.42, 2.66]}, "guest_hirshfeld_moment_muB": 1.85, "guest_bader_charge_e": -0.04, "largest_move_of_a_sheet_atom_A": 0.3, "cell_moment_muB": {"r²SCAN+rVV10": 2.0, "HSE06+rVV10": 2.0, "rev-vdW-DF2": 2.0, "RPBE": 2.0}, "highest_filled_and_lowest_empty_level_from_the_upper_vacuum_eV": {"r²SCAN+rVV10": [-5.94, -4.54], "HSE06+rVV10": [-6.33, -3.96]}}, "landing_from_below": {"height_A": -3.84, "nearest_neighbours_A": {"S": [2.4, 2.4, 2.51]}, "guest_hirshfeld_moment_muB": 1.84, "guest_bader_charge_e": 0.36, "largest_move_of_a_sheet_atom_A": 0.17, "cell_moment_muB": {"r²SCAN+rVV10": 2.0, "HSE06+rVV10": 2.0, "rev-vdW-DF2": 2.0, "RPBE": 2.0}, "highest_filled_and_lowest_empty_level_from_the_upper_vacuum_eV": {"r²SCAN+rVV10": [-4.88, -4.26], "HSE06+rVV10": [-5.06, -4.13]}}, "deepest_minimum": {"height_A": 0.08, "nearest_neighbours_A": {"Ga": [2.37, 2.37, 2.37, 2.46, 2.47, 2.47], "S": [2.51]}, "guest_hirshfeld_moment_muB": 0.0, "guest_bader_charge_e": -0.73, "largest_move_of_a_sheet_atom_A": 0.18, "cell_moment_muB": {"r²SCAN+rVV10": 0.0, "HSE06+rVV10": 0.0, "rev-vdW-DF2": 0.0, "RPBE": 0.0}, "highest_filled_and_lowest_empty_level_from_the_upper_vacuum_eV": {"r²SCAN+rVV10": [-5.75, -4.37], "HSE06+rVV10": [-6.16, -4.17]}}, "top_of_the_path": {"height_A": -3.79, "nearest_neighbours_A": {"S": [2.31, 2.38]}, "guest_hirshfeld_moment_muB": 1.85, "guest_bader_charge_e": 0.32, "largest_move_of_a_sheet_atom_A": 0.13, "cell_moment_muB": {"r²SCAN+rVV10": 2.0, "HSE06+rVV10": 2.0, "rev-vdW-DF2": 2.0, "RPBE": 2.0}, "highest_filled_and_lowest_empty_level_from_the_upper_vacuum_eV": {"r²SCAN+rVV10": [-4.74, -4.23], "HSE06+rVV10": [-4.95, -4.08]}, "energy_of_bending_the_sheet_alone_eV": 0.19}, "path": {"about": "From above to below, in r²SCAN+rVV10, without the finer mesh. Energies count from the landing from above, and the images' include the smearing's entropy.", "steps": [{"minimum_eV": 0.0, "height_A": 2.7, "nearest_neighbours_A": {"Ga": [2.42, 2.42, 2.66]}}, {"hop": "not climbed, as it looked far lower than the highest"}, {"minimum_eV": -2.32, "height_A": 0.08, "nearest_neighbours_A": {"Ga": [2.37, 2.37, 2.37, 2.46, 2.47, 2.47], "S": [2.51]}}, {"hop": "climbed", "top_eV": 2.5, "images_height_A": [0.08, 0.15, 0.45, 0.03, -0.32, -0.02, -0.69, -1.64, -2.66], "images_eV": [-2.32, -0.13, 0.01, -0.01, 0.58, 0.12, 1.31, 2.5, 1.62], "images_cell_moment_muB": [0.0, 0.0, 0.0, 0.0, 0.0, 0.0, 0.0, 2.0, 0.0], "its_dips_relaxed": [{"minimum_eV": -0.2, "height_A": 0.13, "nearest_neighbours_A": {"Ga": [2.4, 2.4, 2.44, 2.5, 2.52, 2.53], "S": [2.59, 2.66]}}]}, {"minimum_eV": 1.62, "height_A": -2.66, "nearest_neighbours_A": {"S": [2.13, 2.49, 2.49], "Ga": [2.36, 2.36]}}, {"hop": "climbed", "top_eV": 2.96, "images_height_A": [-2.66, -2.88, -3.23, -3.79, -3.84], "images_eV": [1.62, 1.95, 2.15, 2.96, 2.88], "images_cell_moment_muB": [0.0, 2.0, 2.0, 2.0, 2.0]}, {"minimum_eV": 2.88, "height_A": -3.84, "nearest_neighbours_A": {"S": [2.4, 2.4, 2.51]}}], "crosses_this_far_from_the_axis_A": 2.2}, "structures": {"about": "Cartesian positions in Å, from r²SCAN+rVV10, of the guest and of 24 of the sheet's atoms about its way.", "cell": [[14.308, 0.0, 0.0], [-7.154, 12.391, 0.0], [0.0, 0.0, 19.0]], "empty": ["Ga -1.56 0.90 1.17", "Ga -1.74 1.00 -1.29", "S 0.00 0.00 -2.47", "S -1.74 2.99 2.26", "S -1.79 3.10 -2.29", "Ga 0.00 -1.80 1.17", "Ga 0.00 -2.01 -1.29", "S 1.72 -3.00 2.26", "S 1.79 -3.10 -2.29", "Ga 1.56 0.90 1.17", "Ga 1.74 1.00 -1.29", "S 3.46 0.01 2.26", "S 3.58 0.00 -2.29", "Ga 0.00 4.12 1.22", "Ga 0.00 4.14 -1.22", "S 1.74 2.99 2.26", "S 1.79 3.10 -2.29", "Ga 3.57 -2.06 1.22", "Ga 3.59 -2.07 -1.22", "Ga 3.56 4.09 1.24", "S -3.46 0.01 2.26", "S -3.58 0.00 -2.29", "S -1.72 -3.00 2.26", "S -1.79 -3.10 -2.29"], "landing_from_above": ["Ru 0.00 0.75 2.60", "Ga -1.82 0.91 1.02", "Ga -1.81 1.01 -1.40", "S 0.00 -0.01 -2.41", "S -1.71 2.95 2.29", "S -1.80 3.13 -2.35", "Ga 0.00 -1.62 1.38", "Ga 0.00 -1.98 -1.09", "S 1.76 -2.99 2.30", "S 1.76 -3.07 -2.21", "Ga 1.82 0.91 1.01", "Ga 1.81 1.01 -1.40", "S 3.59 0.01 2.26", "S 3.63 -0.03 -2.38", "Ga 0.00 4.08 1.20", "Ga 0.00 4.10 -1.24", "S 1.71 2.95 2.29", "S 1.80 3.13 -2.35", "Ga 3.59 -2.07 1.23", "Ga 3.59 -2.06 -1.22", "Ga 3.57 4.09 1.25", "S -3.59 0.01 2.26", "S -3.63 -0.03 -2.38", "S -1.76 -2.99 2.30", "S -1.76 -3.07 -2.21"], "landing_from_below": ["Ru 0.00 2.26 -3.81", "Ga -1.62 0.83 1.28", "Ga -1.78 0.98 -1.18", "S 0.00 0.16 -2.44", "S -1.77 2.98 2.30", "S -1.66 3.04 -2.27", "Ga 0.00 -1.67 1.17", "Ga 0.00 -1.97 -1.32", "S 1.72 -2.99 2.22", "S 1.80 -3.08 -2.31", "Ga 1.62 0.83 1.28", "Ga 1.78 0.98 -1.18", "S 3.55 -0.02 2.33", "S 3.58 -0.01 -2.30", "Ga 0.00 4.12 1.34", "Ga 0.00 4.18 -1.09", "S 1.77 2.98 2.30", "S 1.66 3.04 -2.27", "Ga 3.58 -2.06 1.23", "Ga 3.59 -2.07 -1.21", "Ga 3.54 4.08 1.19", "S -3.55 -0.02 2.32", "S -3.58 -0.01 -2.30", "S -1.72 -2.99 2.22", "S -1.80 -3.08 -2.31"], "deepest_minimum": ["Ru 0.00 0.00 -0.07", "Ga -1.68 0.97 1.29", "Ga -1.80 1.04 -1.40", "S 0.00 0.00 -2.58", "S -1.79 3.07 2.32", "S -1.81 3.14 -2.34", "Ga 0.00 -1.94 1.29", "Ga 0.00 -2.07 -1.40", "S 1.77 -3.08 2.32", "S 1.82 -3.14 -2.34", "Ga 1.68 0.97 1.29", "Ga 1.80 1.04 -1.40", "S 3.55 0.01 2.32", "S 3.63 -0.01 -2.34", "Ga 0.00 4.09 1.23", "Ga 0.00 4.10 -1.21", "S 1.79 3.07 2.32", "S 1.81 3.14 -2.34", "Ga 3.54 -2.04 1.23", "Ga 3.55 -2.05 -1.21", "Ga 3.57 4.11 1.24", "S -3.55 0.01 2.32", "S -3.63 -0.01 -2.34", "S -1.76 -3.08 2.32", "S -1.82 -3.14 -2.34"], "top_of_the_path": ["Ru 0.48 1.96 -3.78", "Ga -1.60 0.84 1.26", "Ga -1.80 0.99 -1.19", "S -0.05 0.08 -2.41", "S -1.76 2.97 2.32", "S -1.67 3.04 -2.31", "Ga -0.03 -1.69 1.18", "Ga 0.01 -2.03 -1.29", "S 1.71 -2.98 2.23", "S 1.81 -3.10 -2.31", "Ga 1.62 0.87 1.22", "Ga 1.76 0.98 -1.26", "S 3.53 0.00 2.31", "S 3.57 0.00 -2.32", "Ga -0.02 4.12 1.31", "Ga -0.02 4.19 -1.11", "S 1.77 3.00 2.26", "S 1.71 3.10 -2.19", "Ga 3.57 -2.05 1.22", "Ga 3.59 -2.06 -1.22", "Ga 3.56 4.10 1.21", "S -3.54 -0.02 2.30", "S -3.60 -0.01 -2.29", "S -1.73 -3.00 2.23", "S -1.80 -3.09 -2.31"]}, "run_times": ["relaxation with r²SCAN+rVV10 in our DFT code (4 atoms): 8 s on 8 vCPUs (AMD EPYC).", "starting structures, relaxed by the learned potential PET-MAD-S 1.6 (63 atoms): 28 s on 4 vCPUs (AMD EPYC).", "r²SCAN+rVV10 relaxations in our DFT code, with searches for lower electronic states, 22 runs (63 to 64 atoms): 27 to 588 s each on 16 vCPUs (AMD EPYC).", "a search for resting places and paths, by the learned potential PET-MAD-S 1.6 (64 atoms): 1,408 s on 8 vCPUs (AMD EPYC).", "r²SCAN+rVV10 climbing elastic band in our DFT code, with a search for lower electronic states at its top, 3 runs (64 atoms): 486 to 1,215 s each on 16 vCPUs (AMD EPYC).", "single points in our DFT code, with searches for lower electronic states, by r²SCAN+rVV10, rev-vdW-DF2, RPBE, 6 runs (1 to 64 atoms): 30 to 295 s each on 16 vCPUs (AMD EPYC).", "HSE06+rVV10 single point in our DFT code, started from r²SCAN+rVV10's, with searches for lower electronic states, 6 runs (1 to 64 atoms): 25 to 31 s each on one H200.", "single points in our DFT code, with searches for lower electronic states, by r²SCAN+rVV10 (63 atoms): 21 s on 16 vCPUs (AMD EPYC).", "r²SCAN+rVV10 relaxation of the solid metal in our DFT code (2 atoms): 10 s on 8 vCPUs (AMD EPYC)."]}